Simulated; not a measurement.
{"formula": "Ba2In2O5", "space_group": "Ima2", "property": "point defect", "of": {"defect": "Sn on In's site", "site": ["In", "4a", 0, 0, 0.4952]}, "method": {"name": "HSE06 supercell at one k-point, with the atoms held where r²SCAN left them after a search in PBEsol, and corrected for its size", "program": "VASP 6.6.1, with our DFT code for the band gap and the permittivities, and pydefect 0.10.1 for the correction", "known_error": "Twenty donors' levels were 0.13 eV from measured ones on average, but the eight deeper than 0.1 eV were 0.3 off and the worst 1.2."}, "notes": ["Charges from +1 to −1 were calculated, in a supercell of 90 atoms whose images lie 12.6 Å apart. There, at one mean-value k-point, away from Γ, VASP relaxed nine defect structures with PBEsol, and then, with r²SCAN, the best at each charge that the defect held. A relaxation stops, often at its first step in the second functional, once it is predicted to gain under 4 meV more in the first or 8 meV in the second, and that gain is counted. One that runs out of steps may have up to 50 meV left. The size correction (after Kumagai and Oba) uses a static permittivity of 13.0 to 16.7 by axis. Of two sites it is on the one that is lowest at a charge of +1, by 0.38 eV in PBEsol. Its other charges were started only there, and on another site its levels may differ.", "Only the nearest neighbours are listed, so longer bonds may be left out.", "A shallow level's depth isn't the hybrid's own, since the model takes its mass and permittivity from the study in r²SCAN.", "The remaining notes are on the crystal's structure and ground state.", "The gap of an oxide of Zn, Cd, In or tetravalent Sn in r²SCAN is often half the real one."], "caution": "Some of these results are doubtful; see the notes after them.", "values": {"host_band_gap_eV": 2.19, "stable_charges": [1, 0], "further_charges_may_be_stable": true, "transition_levels": [{"charges": "+1/0", "above_valence_band_eV": 2.17, "below_conduction_band_eV": 0.02, "kind": "shallow donor"}]}, "structure": {"cell": {"a": 16.709, "b": 6.135, "c": 5.983}, "sites": [["Ba", "8c", 0.1089, 0.0153, 0], ["In", "4a", 0, 0, 0.4952], ["In", "4b", 0.25, 0.5633, 0.0263], ["O", "4b", 0.25, 0.6332, 0.3687], ["O", "8c", 0.0081, 0.7459, 0.2488], ["O", "8c", 0.1371, 0.0537, 0.4742]], "relaxed_in": "r²SCAN", "starting_structure": "a calculated one from the Materials Project"}, "ground_state": {"method": "r²SCAN", "program": "our DFT code", "energy_above_hull_meV_per_atom": 1, "magnetic_order": "none"}, "notes_on_the_results": {"notes": ["VASP then ran HSE06 on two of the defect's structures and on the perfect cell, with the atoms held. Those are the states that were stable in r²SCAN or might become so, and the hybrid hasn't tested any other charge. The valence-band top is the perfect cell's highest level, moved by r²SCAN's step from its k-point to the true top, and the gap of 2.2 eV is HSE06's by our DFT code.", "As the Fermi level rises through the gap, the defect's charge goes from +1 to 0. (+1/0) is shallow: no deeper state of its electron was found, and a hydrogen-like model with a calculated band mass of 0.28 free-electron masses binds it by roughly 0.019 eV. No negative state was found to be stable in the gap.", "Counting from the valence-band top, the study from r²SCAN's energies, in the same gap, has (+1/0) shallow, about 0.019 eV from the conduction-band bottom by a hydrogen-like model.", "At a charge of +1, it has 6 O at 2.06 to 2.20 Å, where In had 6 O at 2.14 to 2.32 Å.", "In HSE06 some of the charge is in a band at a charge of 0, so that state is left out.", "At a charge of −1 the extra electrons spread widely from each of the search's usual starting structures that settled in PBEsol, whose conduction band lies too low. So four distorted starting structures were relaxed again at a k-point where that band lies 0.65 eV higher. None gave a settled structure with those electrons localised in the gap. A DX centre isn't ruled out.", "These further numbers aren't settled. A state at a charge of 0 isn't counted, since some of the charge is in a band. If it is counted, then by HSE06's own states, at +1 and 0, (+1/0) lies 0.24 eV inside the conduction band. The energy of so spread an electron depends on the cell. At its one k-point, the perfect crystal's lowest empty level lies 0.56 eV above the conduction-band bottom, and the electron gains up to 0.09 eV by exchange with itself.", "The remaining notes are on the crystal's structure and ground state.", "Learned potentials relaxed some other structures of this formula and put them higher, and DFT didn't calculate them, so one may still be lower."]}, "run_times": {"this_property": ["Our DFT code, r²SCAN single point (18 atoms, 32 k-points): 19 s on 4 vCPUs (Intel Xeon Platinum 8375C).", "Our DFT code, HSE06 single point (18 atoms, 64 k-points): 1.8 min on 16 vCPUs (AMD EPYC).", "Our DFT code, r²SCAN single point with band energies (18 atoms, 64 k-points, bands at 4 k-points): 21 s on 4 vCPUs (AMD EPYC).", "Our DFT code, r²SCAN DFPT Γ-point phonons, permittivity and Born charges with their ground state (18 atoms, 72 k-points, further k-points of its own for the field's response): 2.1 min on 16 vCPUs (Intel Xeon).", "pydefect, finite-size charge corrections, 9 runs: 2 to 3 s each on 4 vCPUs, summing to 19 s.", "Its runs, timed or not, include those on the perfect crystal, and the semilocal search for the defect's structures."]}}